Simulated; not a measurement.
{"title": "A matched pair for the selective deposition of HfO₂: Hf(NEtMe)₄, with BuPO₃H₂ as the inhibitor, on W(110) and on SiO₂", "precursor": "Hf(NEtMe)₄ [tetrakis(ethylmethylamido)hafnium]", "inhibitor": "BuPO₃H₂ [butylphosphonic acid]", "co-reactant": "H₂O [water]", "series": ["Selective deposition: each precursor, after BuPO₃H₂ [butylphosphonic acid], on two surfaces. The first is bare W(110), and the second is amorphous SiO₂ with 4.1 OH per nm²", "Selective deposition: Hf(NEtMe)₄ [tetrakis(ethylmethylamido)hafnium], after each inhibitor, on two surfaces. The first is bare W(110), and the second is amorphous SiO₂ with 4.1 OH per nm²"], "method": "Plane-wave PAW DFT, on periodic slabs. Learned potentials quenched any glass and proposed the poses and paths, and r²SCAN+rVV10 refined the lowest, so it gives the structures, bond lengths and charges. The other functionals' energies are single points on those structures, with hybrids only where the slab has a gap. A lower pose or path may exist, and only a few sorts of first reaction were searched. On a layer those were up to three sorts at what is left of the surface, and one attack on the inhibitor.", "known_errors": "Such calculations failed our test of whether they predict a measured selectivity. A kinetic rule, which we fixed beforehand, turned their energies into a call of growth on one surface, on the other, or with no selectivity. It was right for 22 of 50 published cases (44%), where always saying “no selectivity” is right for 25. Of the 25 selective cases it got 6 and had 3 backwards, and it called 9 of the other 25 selective. Where all the functionals agreed it was right for 19 of 38. On 24 further cases it got 11, as does that same guess. This tests the slabs, the energies and that rule together, and says nothing of any one energy's accuracy. The simpler comparisons of rates that are given here weren't tested themselves, and neither they nor the methods' agreement should be read as a forecast of whether or where a film grows. Each surface is one small, ideal patch, which is taken to stay as it is. A rate is that of the most reactive site that was found, however scarce, so a face with few such sites can seem as reactive as one with many. Steps, grain boundaries, dirt, later reactions, the precursor's decomposition in the gas and the growth of nuclei are left out, so a ratio of first steps' rates isn't a film's selectivity. This method's transition states missed our check against measurements: r²SCAN+rVV10 put 18 of 19, mostly of small molecules on silicon and metals, lower against the gas than experiments do, and was off by 0.38 eV on average (76% of their mean size, or 3.7 decades in a rate at 250 °C), and rev-vdW-DF2 by 0.30 eV (59%). A second check judged r²SCAN+rVV10's mean errors by pass marks that we fixed beforehand. Its measurements are mostly of small molecules, and its desorptions mostly of weakly bound ones, near 200 K. The 55 free-energy barriers to desorption from metals were 22% off, mostly too high, which passes, but is no better than guessing one value for all (rev-vdW-DF2 was 30% off, mostly too low, and misses). Without Au and Ag r²SCAN+rVV10's error is 32%, which would miss. The 31 on bare oxides and graphite were 18% off, which passes (rev-vdW-DF2 was 29% off, and misses). The 20 prefactors of desorption were 1.5 decades off, mostly too high, which only just passes, but is no better than guessing one value for all. The 16 free-energy barriers to a first reaction on metals were 26% off, mostly too low, which misses (rev-vdW-DF2 was 26% off, mostly too low, and misses). The 14 free-energy barriers to a layer's decomposition on metals were 51% off, mostly too high, which misses, and is no better than guessing one value for all (rev-vdW-DF2 was 50% off, and misses). The worst was four times too high, in a perfect layer that left its fragments no free site, and 3 more layers gave no value. The 10 chances that a precursor reacts at a collision were 4.2 decades off, too high in 8, which misses, and is no better than guessing one value for all (rev-vdW-DF2 was 4.0 decades off, too high in 8, and misses). About half of those references are our estimates from the dose that saturates a face, whereas the calculation is for its best site. The 12 chances that H₂ or CH₄ reacts at a collision with a metal were 1.6 decades off, too high in 12, which passes (rev-vdW-DF2 was 1.0 decades off, too high in 10, and passes). The 43 full layers' densities were 27% off, which misses. On metals the outcome was right for 42 of 43 molecules that react on heating, and 18 of 27 that leave whole, which misses. Another 5 of its slowest cases hadn't ended. No rate was checked for a precursor of Mo, Ru or Hf, on a native oxide, or for any precursor on a layer. The SiO₂ slab isn't in its lowest form. The values here count from the slab as it was prepared, unless they say otherwise.", "definitions": "Energies are electronic ones, in eV, with no zero-point term. A binding energy, a top and a reaction energy count from the surface and the molecule apart, and are negative where they lie lower. A reaction's top is its highest saddle, or what stands in for one, and its products may lie higher still. Its barrier is that top above the whole molecule's bound state, as it's given. No barrier was searched between that state and the gas or a path's start, so the desorption barrier is taken as the binding's size. A reaction's values are those of the site where its path was followed, and its product may lie lower at another. A table of the fastest reaction's rates takes each method's own fastest at each temperature. But on a layer each reaction's way in from the gas was followed too, and gives the top where it's the harder step. A layer's loss counts from the intact layer, with any co-reactant apart. It's that of one of the better-held molecules, so a weaker one may go sooner, and the last ones later. A method that has no value for it is given r²SCAN+rVV10's in the fates. Those and the uptakes are a freshly dosed layer's, before any co-reactant. A star marks what is bound to the surface, and ·H a molecule or ligand that has taken up a hydrogen.", "rates": {"about": "Rates are by transition-state theory, from each named method's energies on r²SCAN+rVV10's structures, with a value for each temperature. The spread is the range of the methods' logarithms. rev-vdW-DF2 and optB88-vdW are close kin, so their agreement shows little. Gases are ideal, with their translation, rigid rotation, symmetry number and spin. Calculated vibrations are r²SCAN+rVV10's harmonic ones, of the whole molecule and of the surface's light atoms that it engages. A small imaginary one counts as real, and any under 50 cm⁻¹ is raised to that. Estimated vibrations come from a rule of ours, which turns a gas's rigid motions into soft vibrations and is fitted to calculated ones, so their prefactors are only typical ones. On 919 calculated states, most of them outside that fit, it misses the free energy's thermal part by 12% on average (about 13-fold in a rate at 280 °C), and by far more with bulky ligands, so it's shifted to match a like calculated state where there is one. For a bulky precursor that is bonded or reacting on an insulator's layer, that shift instead comes from fits of ours to how tightly its structure is held, made on about 4,000 calculated states. With each face left out in turn, they miss those states' thermal part by 5% on average (about threefold in a rate at 250 °C). They're less sure in the most crowded states, and at a top that is no saddle. On a conductor's layer the same fits are used, and are less sure, since they were made on insulators. They're corrected there by half of their mean miss on the clean face, for that precursor or else for others. Every site is taken to cover 0.2 nm², to match the calculated one, to ignore its neighbours and to trap each molecule that strikes it while it's empty. Desorption follows from that by detailed balance. “At once” marks a constant over kT/h, about 10¹³ s⁻¹, where this theory fails and no spread is given. A reaction's rate is how fast an unreacted site is converted for good, if that were its only reaction. A product can fall back until its by-product leaves, or until a further step uses it up, which is assumed to take a second. Only the time that a site spends unreacted is counted, so a rate can exceed that step's. A reaction with no barrier, whose product lies below the bound molecule, is taken straight from the gas, with no wait as that molecule, so its rate is an upper limit. A layer's group that leaves as a molecule counts as lost only once it's in the gas. An H atom that splits off an arriving molecule on a metal is assumed not to return. The rate includes the wait for a molecule, so it can't exceed the collisions, and methods that all reach that limit may still differ on the barrier. Tunnelling, other conformers and a weakly bound molecule's free gliding are left out, so the spread isn't the whole error. These are single steps on an ideal face, and not rates of growth.", "celsius": [150, 250, 350], "pressures_Pa": {"precursor": 10, "inhibitor": 100, "co-reactant": 100}}, "surfaces": {"W(110)": {"is": "bare W(110)", "work_function_eV": {"r²SCAN+rVV10": 4.99}}, "SiO₂": {"is": "amorphous SiO₂ with 4.1 OH per nm²", "note": "This is one patch of 1.5 nm² of one glass, whose sites differ from each other and from other patches'. It has strained small rings, and hollows about 5 Å deep.", "slab's_band_edges_from_the_vacuum_eV": {"r²SCAN+rVV10": {"highest_filled": -8.15, "lowest_empty": -1.93}, "HSE06-D3(BJ)": {"highest_filled": -9.09, "lowest_empty": -1.75}}}}, "precursor_on_the_clean_surfaces": {"W(110)": {"cell": "1.13 nm², 64 atoms before the gas, 3×3 k-points and 510 eV", "doubts": ["Some of these results are doubtful; see the notes after them."], "whole_molecule": {"held_by": "3 bonds between its Hf and the face's W and 3 bonds between its N and the face's W", "shortest_distances_Å": {"its Hf to the face's W": 3.0, "its N to the face's W": 2.31}, "its_most_stretched_bond": "Hf–N, by 7%", "binding_energy_eV": {"r²SCAN+rVV10": -3.84, "rev-vdW-DF2": -3.23, "optB88-vdW": -3.2, "spread": "0.64 eV (17%)"}, "vibrations": "calculated", "desorption": {"log10_prefactor_per_second_at_250_C": 23.9, "log10_rate_constant_per_second": {"r²SCAN+rVV10": [-21.7, -12.9, -7.0], "rev-vdW-DF2": [-14.5, -7.1, -2.2], "optB88-vdW": [-14.1, -6.8, -1.9], "spread": [7.6, 6.1, 5.1]}}}, "fastest_reaction_by_r²SCAN+rVV10_at_250_C": {"equation": "Hf(NEtMe)₄ → C₁₂H₃₁HfN₄* + H*, by C–H scission", "doubts": ["Some of these results are doubtful; see the notes after them."], "sort": "scission of one of its C–H bonds", "lengths_at_its_top_Å": {"C–H, parting": 1.49}, "bader_charge_of_the_gas's_atoms_at_its_end_e": -1.27, "reaction_energy_eV": {"r²SCAN+rVV10": -4.76, "rev-vdW-DF2": -4.0, "optB88-vdW": -3.85, "spread": "0.91 eV (19%)"}, "vibrations": "calculated", "log10_prefactor_per_second_at_250_C": 12.9, "notes_on_the_results": {"doubts": ["On its path the molecule comes near its periodic image, so the values include that contact."]}}, "other_reactions": [{"equation": "Hf(NEtMe)₄ → Hf(NEtMe)₃* + NEtMe*", "doubts": ["Some of these results are doubtful; see the notes after them."], "r²SCAN+rVV10": {"reaction_energy_eV": -3.97}, "notes_on_the_results": {"doubts": ["At 250 °C its product mostly falls back.", "On its path the molecule comes near its periodic image, so the values include that contact.", "Its reaction energy is that of a lower form of the product, to which no way was calculated."]}}], "notes_on_the_results": {"doubts": ["The bound molecule comes within 2.4 Å of its periodic image, so its energy includes that contact."]}}, "SiO₂": {"cell": "1.45 nm², 101 atoms before the gas, 1×1 k-points and 540 eV", "whole_molecule": {"held_by": "1 bond between its N and the face's Si, 1 bond between its Hf and the face's O and 1 hydrogen bond between its N and the face's H", "shortest_distances_Å": {"its N to the face's Si": 1.88, "its Hf to the face's O": 2.26, "its N to the face's H": 1.71}, "its_most_stretched_bond": "Hf–N, by 10%", "bader_charge_of_the_bound_molecule_e": 0.15, "binding_energy_eV": {"r²SCAN+rVV10": -1.71, "rev-vdW-DF2": -1.52, "optB88-vdW": -1.96, "HSE06-D3(BJ)": -1.72, "ωB97M-V": -1.78, "spread": "0.44 eV (26%)"}, "vibrations": "calculated", "desorption": {"log10_prefactor_per_second_at_250_C": 22.7, "log10_rate_constant_per_second": {"r²SCAN+rVV10": [7.7, 10.1], "rev-vdW-DF2": [6.4, 9.5, 11.6], "optB88-vdW": [1.2, 5.3, 8.1], "HSE06-D3(BJ)": [4.0, 7.6, 10.0], "ωB97M-V": [3.2, 7.0, 9.5]}}}, "fastest_reaction_by_r²SCAN+rVV10_at_250_C": {"equation": "O–H* + Hf(NEtMe)₄ → O–Hf(NEtMe)₃* + HNEtMe, with further changes of bonds", "doubts": ["Some of these results are doubtful; see the notes after them."], "sort": "exchange of its NEtMe with the face's O–H", "reaction_energy_with_the_by_product_in_the_gas_eV": {"r²SCAN+rVV10": -2.05, "rev-vdW-DF2": -2.0, "optB88-vdW": -2.23, "HSE06-D3(BJ)": -2.17, "ωB97M-V": -2.01, "spread": "0.23 eV (11%)"}, "desorption_barrier_of_the_by_product_eV": {"r²SCAN+rVV10": 1.4, "rev-vdW-DF2": 1.27, "optB88-vdW": 1.49, "HSE06-D3(BJ)": 1.35, "ωB97M-V": 1.51, "spread": "0.24 eV (17%)"}, "vibrations": "calculated", "notes_on_the_results": {"doubts": ["No barrier was found on the path to its product, so its rate is an upper limit.", "Bonds other than its own changed too, and the energies include that."]}}}}, "inhibitor_on_the_clean_surfaces": {"W(110)": {"cell": "1.13 nm², 64 atoms before the gas, 3×3 k-points and 540 eV", "whole_molecule": {"held_by": "1 bond between its O and the face's W", "shortest_distances_Å": {"its O to the face's W": 2.05}, "its_most_stretched_bond": "O–H, by 4%", "bader_charge_of_the_bound_molecule_e": -0.1, "binding_energy_eV": {"r²SCAN+rVV10": -2.02, "rev-vdW-DF2": -1.74, "optB88-vdW": -1.84, "spread": "0.28 eV (14%)"}, "vibrations": "calculated", "desorption": {"log10_prefactor_per_second_at_250_C": 19.5, "log10_rate_constant_per_second": {"r²SCAN+rVV10": [-4.1, 0.4, 3.4], "rev-vdW-DF2": [-0.9, 3.0, 5.6], "optB88-vdW": [-2.0, 2.1, 4.9], "spread": [3.2, 2.6, 2.2]}}}, "fastest_reaction_by_r²SCAN+rVV10_at_250_C": {"equation": "BuPO₃H₂ → O₂P(OH)Bu* + H*, by O–H scission", "doubts": ["Some of these results are doubtful; see the notes after them."], "sort": "scission of its O–H bond", "lengths_at_its_top_Å": {"O–H, parting": 1.14}, "bader_charge_of_the_gas's_atoms_at_its_end_e": -1.26, "reaction_energy_eV": {"r²SCAN+rVV10": -3.89, "rev-vdW-DF2": -3.4, "optB88-vdW": -3.48, "spread": "0.49 eV (13%)"}, "vibrations": "calculated", "notes_on_the_results": {"doubts": ["Its reaction energy is that of a lower form of the product, to which no way was calculated."]}}, "other_reactions": [{"equation": "BuPO₃H₂ → C₄H₁₀O₃P* + H*, by C–H scission", "doubts": ["Some of these results are doubtful; see the notes after them."], "r²SCAN+rVV10": {"reaction_energy_eV": -2.58}, "notes_on_the_results": {"doubts": ["Its reaction energy is that of a lower form of the product, to which no way was calculated."]}}]}, "SiO₂": {"cell": "1.45 nm², 101 atoms before the gas, 1×1 k-points and 540 eV", "whole_molecule": {"held_by": "2 hydrogen bonds between its O and the face's H and 2 hydrogen bonds between its H and the face's O", "shortest_distances_Å": {"its O to the face's H": 1.61, "its H to the face's O": 1.77}, "bader_charge_of_the_bound_molecule_e": 0.02, "binding_energy_eV": {"r²SCAN+rVV10": -1.62, "rev-vdW-DF2": -1.52, "optB88-vdW": -1.73, "HSE06-D3(BJ)": -1.7, "ωB97M-V": -1.57, "spread": "0.21 eV (13%)"}, "vibrations": "calculated", "desorption": {"log10_prefactor_per_second_at_250_C": 20.7, "log10_rate_constant_per_second": {"r²SCAN+rVV10": [2.3, 5.8, 8.2], "rev-vdW-DF2": [3.5, 6.8, 9.0], "optB88-vdW": [1.0, 4.8, 7.3], "HSE06-D3(BJ)": [1.3, 5.0, 7.5], "ωB97M-V": [2.9, 6.3, 8.6], "spread": [2.5, 2.0, 1.7]}}}, "fastest_reaction_by_r²SCAN+rVV10_at_250_C": {"equation": "OH* + BuPO₃H₂ → O₂P(OH)Bu* + H₂O", "sort": "condensation of its O–H with the face's O–H group", "lengths_at_its_top_Å": {"O–H, parting": 1.57, "Si–O, parting": 2.0, "H–O, forming": 1.0, "Si–O, forming": 1.71}, "reaction_energy_with_the_by_product_in_the_gas_eV": {"r²SCAN+rVV10": -0.85, "rev-vdW-DF2": -0.8, "optB88-vdW": -0.96, "HSE06-D3(BJ)": -0.97, "ωB97M-V": -0.88, "spread": "0.17 eV (20%)"}, "the_same_with_the_product_settled_to_a_lower_form_which_the_rates_do_not_use_eV": {"r²SCAN+rVV10": -1.06, "rev-vdW-DF2": -1.01, "optB88-vdW": -1.19, "HSE06-D3(BJ)": -1.18, "ωB97M-V": -1.04, "spread": "0.18 eV (17%)"}, "desorption_barrier_of_the_by_product_eV": {"r²SCAN+rVV10": 0.46, "rev-vdW-DF2": 0.36, "HSE06-D3(BJ)": 0.38}, "vibrations": "calculated", "log10_prefactor_per_second_at_250_C": 12.1}, "other_reactions": [{"equation": "BuPO₃H₂ → O₂P(OH)Bu* + H*, by O–H scission, opening one of the face's Si–O bonds", "doubts": ["Some of these results are doubtful; see the notes after them."], "r²SCAN+rVV10": {"reaction_energy_eV": -1.45}, "notes_on_the_results": {"doubts": ["At 250 °C its product mostly falls back.", "Its top has no imaginary vibration among the atoms that were moved, so it's very flat, or needs more of the face to move.", "Its reaction energy is that of a lower form of the product, to which no way was calculated."]}}]}}, "inhibitor_layers": {"W(110)": {"form": "a layer of PC₄H₁₀O₃ from BuPO₃H₂, held by O–W bonds (BuPO₃H₂ → PC₄H₁₀O₃* + ½ H₂)", "doubts": ["Some of these results are doubtful; see the notes after them."], "molecules_in_the_cell": 8, "molecules_per_nm2": 5.4, "height_Å": 8.8, "bonds_to_the_face": {"O–W": {"for_each_molecule": 2.2, "mean_Å": 2.17}}, "share_of_the_face_hidden_from_above": 1.0, "widest_opening_from_above_Å": 0.1, "widest_opening_with_one_missing_Å": 0.1, "energy_of_adding_the_first_eV": {"r²SCAN+rVV10": -2.98, "rev-vdW-DF2": -2.68, "optB88-vdW": -2.82, "spread": "0.30 eV (10%)"}, "loss_by_heat": {"equation": "PC₄H₁₁O₃* → PC₄H₁₀O₂* + HO*", "doubts": ["An acid's layer on a metal may also decompose by C–H scission, which wasn't searched, and so may go far sooner than this.", "Some of these results are doubtful; see the notes after them."], "vibrations": "estimated", "notes_on_the_results": {"doubts": ["By r²SCAN+rVV10 at 250 °C its product mostly falls back, so its rate of crossing is an upper limit on its decomposing by this path.", "Its top has no imaginary vibration among the atoms that were moved, so it's very flat, or needs more of the face to move.", "In PC₄H₁₁O₃* → PC₄H₁₀O₂* + HO* nothing was followed to the gas. Its products lie where the path ended, which may be far above their lowest places. So the molecule may decompose nearly as fast as it crosses that top."]}}, "loss_by_H₂O": {"equation": "C₄H₁₀O₃P* + H₂O → BuPO₃H₂ + OH*", "doubts": ["Some of these results are doubtful; see the notes after them."], "note": "In r²SCAN+rVV10 its top is crossed far faster than this, and the rate is set by the escape of what leaves.", "vibrations": "calculated", "notes_on_the_results": {"doubts": ["Bonds other than its own changed too, and the energies include that.", "The layer is crowded, in that its weakest molecule gains 0.5 eV less than a lone one in r²SCAN+rVV10. Any one molecule's loss can relieve that, so a fast loss may only thin the layer.", "At the end of the path of C₄H₁₀O₃P* + H₂O → BuPO₃H₂ + OH*, what should leave has given a proton back to the co-reactant. So that state isn't the equation's products, and no energy is given for those on the surface."]}}, "notes_on_the_results": {"doubts": ["The program warned of the cell with 8 molecules (density in vacuum).", "The program warned of the cell with 9 molecules (density in vacuum)."]}}, "SiO₂": {"form": "a layer of PC₄H₁₀O₃ from BuPO₃H₂, held by O–Si bonds, in place of some of the face's OH (BuPO₃H₂ + OH* → PC₄H₁₀O₃* + H₂O)", "molecules_in_the_cell": 5, "molecules_per_nm2": 3.4, "height_Å": 6.0, "bonds_to_the_face": {"O–Si": {"for_each_molecule": 1.0, "mean_Å": 1.62}}, "hydrogen_bonds": {"the face's O–H to its O": {"for_each_molecule": 0.2, "mean_Å": 1.59}, "its O–H to the face's O": {"for_each_molecule": 0.2, "mean_Å": 1.89}}, "share_of_the_face_hidden_from_above": 0.88, "widest_opening_from_above_Å": 2.2, "widest_opening_with_one_missing_Å": 2.9, "face's_protons_left_in_the_cell": {"O–H": 1}, "energy_of_adding_the_first_eV": {"r²SCAN+rVV10": -1.03, "rev-vdW-DF2": -1.0, "optB88-vdW": -1.17, "HSE06-D3(BJ)": -1.16, "ωB97M-V": -1.01, "spread": "0.17 eV (17%)"}, "loss_by_heat": {"equation": "C₄H₁₀O₃P* + H* → BuPO₃H₂", "doubts": ["Some of these results are doubtful; see the notes after them."], "note": "In r²SCAN+rVV10 its top is crossed far faster than this, and the rate is set by the escape of what leaves.", "reaction_energy_with_the_by_product_in_the_gas_eV": {"r²SCAN+rVV10": 3.76, "rev-vdW-DF2": 3.46, "optB88-vdW": 3.73, "HSE06-D3(BJ)": 3.72, "ωB97M-V": 3.72, "spread": "0.30 eV (8%)"}, "vibrations": "calculated", "notes_on_the_results": {"doubts": ["The layer is crowded, in that its weakest molecule gains 0.4 eV less than a lone one in r²SCAN+rVV10. Any one molecule's loss can relieve that, so a fast loss may only thin the layer.", "At the end of the path of C₄H₁₀O₃P* + H* → BuPO₃H₂, what should leave has given a proton away, and is still bonded to the face's Si. So that state isn't the equation's products, and no energy is given for those on the surface."]}}, "loss_by_H₂O": {"equation": "C₄H₁₀O₃P* + H₂O → BuPO₃H₂ + OH*", "doubts": ["Some of these results are doubtful; see the notes after them."], "vibrations": "calculated", "notes_on_the_results": {"doubts": ["One of its bonds parts where no saddle was located, so its saddle is that of another stage.", "The layer is crowded, in that its weakest molecule gains 0.4 eV less than a lone one in r²SCAN+rVV10. Any one molecule's loss can relieve that, so a fast loss may only thin the layer."]}}}}, "precursor_on_a_full_layer": {"W(110)": {"note": "These take the layer as given, though r²SCAN+rVV10 doesn't show it to stay at 150 or 250 or 350 °C.", "cell": "1.48 nm², with 228 atoms in the slab and its layer, 2×2 k-points and a cutoff of 540 eV", "whole_molecule": {"held_by": "no bond or hydrogen bond, going by distances", "shortest_distances_Å": {"its H to an inhibitor's H": 2.2}, "height_of_its_Hf_above_the_undisturbed_layer's_highest_heavy_atom_Å": 3.0, "bader_charge_of_the_bound_molecule_e": 0.01, "binding_energy_eV": {"r²SCAN+rVV10": -0.72, "rev-vdW-DF2": -0.62, "optB88-vdW": -0.99, "spread": "0.37 eV (51%)"}, "vibrations": "estimated", "desorption": {"log10_rate_constant_per_second": {"r²SCAN+rVV10": ["at once", "at once", "at once"], "rev-vdW-DF2": ["at once", "at once", "at once"], "optB88-vdW": [9.9, 12.0, "at once"]}}}}, "SiO₂": {"cell": "1.45 nm², with 181 atoms in the slab and its layer, 1×1 k-points and a cutoff of 540 eV", "whole_molecule": {"held_by": "no bond or hydrogen bond, going by distances", "shortest_distances_Å": {"its H to an inhibitor's H": 2.08}, "height_of_its_Hf_above_the_undisturbed_layer's_highest_heavy_atom_Å": 0.8, "bader_charge_of_the_bound_molecule_e": 0.01, "binding_energy_eV": {"r²SCAN+rVV10": -0.96, "rev-vdW-DF2": -0.9, "optB88-vdW": -1.38, "HSE06-D3(BJ)": -1.01, "ωB97M-V": -1.11, "spread": "0.48 eV (50%)"}, "vibrations": "estimated", "desorption": {"log10_prefactor_per_second_at_250_C": 20.4, "log10_rate_constant_per_second": {"r²SCAN+rVV10": [10.3, 12.2, "at once"], "rev-vdW-DF2": [11.1, 12.9, "at once"], "optB88-vdW": [5.3, 8.2, 10.2], "HSE06-D3(BJ)": [9.7, 11.8, "at once"], "ωB97M-V": [8.5, 10.8, 12.3], "spread": [5.8, 4.7, null]}}}}}, "precursor_on_a_layer_with_one_molecule_missing": {"W(110)": {"note": "These take the layer as given, though r²SCAN+rVV10 doesn't show it to stay at 150 or 250 or 350 °C.", "cell": "1.48 nm², with 210 atoms in the slab and its layer, 2×2 k-points and a cutoff of 540 eV", "whole_molecule": {"held_by": "no bond or hydrogen bond, going by distances", "shortest_distances_Å": {"its N to an inhibitor's H": 2.45}, "height_of_its_Hf_above_the_undisturbed_layer's_highest_heavy_atom_Å": 3.3, "bader_charge_of_the_bound_molecule_e": 0.02, "binding_energy_eV": {"r²SCAN+rVV10": -0.71, "rev-vdW-DF2": -0.61, "optB88-vdW": -0.97, "spread": "0.36 eV (51%)"}, "vibrations": "estimated", "desorption": {"log10_rate_constant_per_second": {"r²SCAN+rVV10": ["at once", "at once", "at once"], "rev-vdW-DF2": ["at once", "at once", "at once"], "optB88-vdW": [10.2, 12.2, "at once"]}}}, "other_reactions": [{"equation": "Hf(NEtMe)₄ → C₁₂H₃₁HfN₄* + H*, by C–H scission", "doubts": ["Its way in between the inhibitors wasn't followed all the way from the gas, and may have a higher point.", "Some of these results are doubtful; see the notes after them."], "r²SCAN+rVV10": {"reaction_energy_eV": 1.43}, "notes_on_the_results": {"doubts": ["Its saddle wasn't followed down to the reactants and the products.", "The search met a form of the layer that lies 0.16 eV below the one that it was given, and its energies count from that."]}}], "notes_on_the_results": {"doubts": ["The search met a form of the layer that lies 0.16 eV below the one that it was given, and its energies count from that."]}}, "SiO₂": {"cell": "1.45 nm², with 165 atoms in the slab and its layer, 1×1 k-points and a cutoff of 540 eV", "whole_molecule": {"held_by": "bonding of its Hf to an inhibitor's O and hydrogen bonding of its N to the face's H", "shortest_distances_Å": {"its N to the face's H": 1.65, "its Hf to an inhibitor's O": 2.26}, "height_of_its_Hf_above_the_undisturbed_layer's_highest_heavy_atom_Å": -2.9, "bader_charge_of_the_bound_molecule_e": 0.09, "binding_energy_eV": {"r²SCAN+rVV10": -1.62, "rev-vdW-DF2": -1.39, "optB88-vdW": -2.12, "HSE06-D3(BJ)": -1.6, "ωB97M-V": -1.87, "spread": "0.73 eV (45%)"}, "vibrations": "estimated", "desorption": {"log10_prefactor_per_second_at_250_C": 22.9, "log10_rate_constant_per_second": {"r²SCAN+rVV10": [4.7, 8.2, 10.6], "rev-vdW-DF2": [7.4, 10.4, 12.4], "optB88-vdW": [-1.3, 3.4, 6.5], "HSE06-D3(BJ)": [5.0, 8.4, 10.7], "ωB97M-V": [1.8, 5.8, 8.6], "spread": [8.7, 7.0, 5.9]}}}, "fastest_reaction_by_r²SCAN+rVV10_at_250_C": {"equation": "[C₄H₉O₃P]H* + Hf(NEtMe)₄ → [C₄H₉O₃P]Hf(NEtMe)₃* + HNEtMe, where the inhibitor's group is in square brackets", "doubts": ["Some of these results are doubtful; see the notes after them."], "sort": "an attack at the inhibitor's own O–H", "reaction_energy_with_the_by_product_in_the_gas_eV": {"r²SCAN+rVV10": -2.09, "rev-vdW-DF2": -1.88, "optB88-vdW": -2.42, "HSE06-D3(BJ)": -2.15, "ωB97M-V": -2.33, "spread": "0.54 eV (26%)"}, "desorption_barrier_of_the_by_product_eV": {"r²SCAN+rVV10": 0.62, "rev-vdW-DF2": 0.47, "optB88-vdW": 0.73, "HSE06-D3(BJ)": 0.45, "ωB97M-V": 0.79, "spread": "0.34 eV (55%)"}, "vibrations": "estimated", "notes_on_the_results": {"doubts": ["No barrier was found on the path to its product, so its rate is an upper limit.", "That nothing hinders its way from the gas is the learned potential's finding alone.", "Its product's acid group has another O that could also bond to the Hf. That chelate wasn't searched for, and may be lower."]}}, "other_reactions": [{"equation": "O–H* + Hf(NEtMe)₄ → O–Hf(NEtMe)₃* + HNEtMe", "doubts": ["Some of these results are doubtful; see the notes after them."], "r²SCAN+rVV10": {"reaction_energy_with_the_by_product_in_the_gas_eV": -1.01}, "notes_on_the_results": {"doubts": ["Its saddle wasn't followed down to the reactants and the products.", "In DFT its products didn't keep the equation's bonds while they lay together on the surface, so only their energy apart is given."]}}]}}, "comparison": {"about": "These are calculated steps on ideal slabs, and no forecast of whether or where a film grows, even where the methods agree. A rule that we built on such steps called 22 of 50 published cases of selective deposition rightly (44%), where always saying “no selectivity” gets 25. What follows comes from the same states as the rates above. The precursor's uptake is how often an empty site gains it for at least a second. Where the bound molecule stays that long, every collision is assumed to count, less any that a calculated saddle before that state turns back. Otherwise it's the collisions times the chance of its likeliest reaction that leaves its central atom there. It has a range where a product can fall back or carry that atom off, or where the whole molecule, if it ignored its neighbours, would fill most sites but leaves within a second, as the further step that uses that state up takes a second or no time. Where r²SCAN+rVV10 has a by-product leave within that second, its calculated exit is the further step, and gives no range. By our own criterion the inhibitor stays where a lone molecule takes the layer's form within 100 s at 100 Pa, and then can't return to the gas within a second. A form that loses an H to a metal, or an acidic one to a bare metallic nitride's N or a metal's adsorbed O (whose hop to the metal is assumed), stays instead unless it's over 0.2 eV uphill in free energy, with that H adsorbed or gone as H₂ at 0.1 Pa, and always where we lack the H's energy. The layer is then taken to be complete, unless heat removes one of its molecules, or takes one over the top of a scission on a metal (other than a β hydrogen's), within a second, which may only thin it, and the precursor then has no rate. Nor has it where a form that wouldn't last crosses such a top, or loses one of two fragments other than H, sooner than it returns to the gas. Otherwise, where no form stays the surface is taken to be clean, though a few molecules may still break there, and where only another form does, whose layer wasn't calculated, the precursor has no rate. A layer is full by our own cut-off on what a further molecule gains, and a missing molecule's site is as it was before the inhibitor came. Further bonds, cross-links and reactions of a molecule's leftover ligands are left out, and only a few sorts of loss were searched. A form that has given off a by-product is assumed not to return, though on a hydroxylated oxide it might, by taking a neighbouring OH's proton.", "the_inhibitor's_fate": {"W(110)": {"note": "These leave out a possible way of decomposing, which wasn't searched.", "r²SCAN+rVV10": ["thins or decomposes", "thins or decomposes", "thins or decomposes"], "rev-vdW-DF2": ["thins or decomposes", "thins or decomposes", "thins or decomposes"], "optB88-vdW": ["thins or decomposes", "thins or decomposes", "thins or decomposes"]}, "SiO₂": {"r²SCAN+rVV10": ["stays", "stays", "stays"], "rev-vdW-DF2": ["stays", "stays", "stays"], "optB88-vdW": ["stays", "stays", "stays"], "HSE06-D3(BJ)": ["stays", "stays", "stays"], "ωB97M-V": ["stays", "stays", "stays"]}}, "log10_of_the_precursor's_uptake_on_W(110)_over_that_on_SiO₂": {"without the inhibitor": {"r²SCAN+rVV10": [0.0, 0.0, 0.0], "rev-vdW-DF2": [0.0, 0.0, 0.0], "optB88-vdW": [0.0, 0.0, 0.0], "spread": [0.0, 0.0, 0.0]}}, "at_250_C": {"without the inhibitor": "By r²SCAN+rVV10, on W(110) the precursor binds by 3.8 eV and stays, and is assumed to be taken up at every collision, which is an upper limit, as any barrier on its way in is left out. On SiO₂ the precursor is taken up by reacting (O–H* + Hf(NEtMe)₄ → O–Hf(NEtMe)₃* + HNEtMe, with further changes of bonds), at about 10^4 s⁻¹. On SiO₂ DFT didn't search for a barrier on the way to that path's start, so the rate may be too high. Its calculated uptake is within tenfold on the two by all 3 methods. It's over 1 s⁻¹ on both by all 3 methods."}}, "run_times": {"about": "Measured hours of all the calculations that this pair draws on, most of which other records share. A card is a GPU.", "programs": ["dft", "dft", "PET-MAD-S 1.6.0", "dft-python", "simple-dftd3 1.7"], "r²SCAN+rVV10": {"core_hours": 2387.5}, "rev-vdW-DF2": {"core_hours": 242.13}, "optB88-vdW": {"core_hours": 220.46}, "HSE06-D3(BJ)": {"core_hours": 36.0, "card_hours": 0.17}, "ωB97M-V": {"core_hours": 146.29, "card_hours": 0.34}, "searches, and other runs": {"core_hours": 1481.82, "card_hours": 0.28}}}